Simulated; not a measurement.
{"film": "amorphous In–Zn oxide (In:Zn = 5:1)", "defect": "an oxygen vacancy", "method": "Plane-wave PAW DFT in VASP 6.6.1, with the potentials In_d, Ga_d_GW, Zn, O and H, at 450 eV, in a periodic amorphous cell of about 72 metal atoms, made self-consistent at the one k-point (¼, ¼, ¼). Each run begins with a rough one in PBEsol, which in a charged cell gives a BRMIX warning, as it starts from neutral atoms. Every run is a single point at a structure that r²SCAN relaxed in our DFT code, in a cell that a learned potential had quenched. A defect's structure is a minimum from a search about one site. It needn't be the lowest there, nor its charge the stable one. The cell has one defect for about 100 O, and a uniform background cancels any charge. Its O are matched to the perfect film's by the least movement, which also names any vacant site, and a distance from the defect is from the nearest of that site and its H. The O K edge is the absorption of X-rays by one O's 1s electron, in the dipole approximation, as the mean of three polarisations. The cell is made self-consistent, without spin, with a whole 1s electron or half of one taken from that O and from the cell, in the meta-GGA r²SCAN or LAK. With that density held, the empty levels are found at four special k-points. A line's energy is its level, plus the cost in total energy of the whole hole in the same functional, plus one constant for each method, which puts crystalline ZnO's highest peak at 537.6 eV, the median of seven published spectra, which span 1.1 eV. Lines are Gaussians, 1 eV wide at half height, and there are no vibrations or excitations of a second electron. Everything is for 528 to 548 eV. The edge is where the cross-section first reaches 0.25 Mb, the mean energy is weighted by it, and a peak is a maximum that stands out by 3% of the highest. An initial-state shift is the depth of r²SCAN's 1s level with no hole, less the mean in the perfect cell. For that, the levels of the half of the atoms that lie furthest from the defect are aligned with the perfect cell's. The O is the hydroxyl's, or at a vacancy the one within 4 Å whose level the vacancy changes most, up or down. It's compared with the O at the same site of the perfect film. A film's spectrum would be the mean over all its O. In, Ga and Zn count as bonded to O within 2.65, 2.35 and 2.5 Å, and to H within 2.45, 2.2 and 2.25, and H to O within 1.3.", "film's_making": "The film is modelled by 7 cubic, periodic and stoichiometric cells of 174 atoms, with no surface and no hydrogen of their own. A learned potential cooled each from a melt, at 30 K/ps from 1,900 to 700 K, at no pressure. Most compositions were cooled more slowly, but those like this one then tend to crystallise. 1 more of this film's cells was dropped for beginning to crystallise. r²SCAN relaxed the cells to zero pressure, though a cube keeps a shear stress of about 1 GPa, and aged them: it put a vacancy (neutral, and +2) or a proton at each O, or a hydride beside each metal atom, relaxed, undid that and relaxed again, and kept any form that was over 0.04 eV lower with no O–O or metal–metal bond. A wider search can still find lower ones. A sputtered or ALD film isn't made so, and its structure may differ.", "known_errors": "At three sites in r²SCAN with a whole hole, a 3×3×3 mesh in place of the four k-points changed the cross-section by 1% on average, and moved the edge and peaks by at most 0.1 eV, though a faint peak can come or go. No larger cell was tried, and no second code has repeated a spectrum.", "lab_check": "Six measured peaks of crystalline β-Ga₂O₃, In₂O₃ and Mg(OH)₂ were compared with our nearest ones. On the scale that we had fixed beforehand, from the highest peaks of ZnO and MgO, r²SCAN's with a whole hole were 1.0 eV off on average, or 30% of the peaks' spacing, which misses our bar of 15%. That matched different peaks of MgO, so after seeing the spectra we set the scale here on ZnO alone. On it the miss is 0.5 eV (15%) with a whole hole in either functional, which is no fresh test. Half a hole does as well on the oxides, but gives no separate first peak in the hydroxide. The heights weren't checked, and we found no measured spectrum of a film like these or of a defect.", "series": "O K edges: oxygen vacancies in amorphous In–Zn oxide (In:Zn = 5:1)", "cell": {"name": "cell 1, site 140", "atoms_with_no_defect": "In60 Zn12 O102", "side_Å": 13.3, "film's_density_g/cm³": 6.63}, "charge": "0", "metals_about_the_vacant_site_in_the_perfect_film": "In3Zn", "atoms_within_4_Å_of_the_defect_or_described_below,_by_their_numbers_in_this_cell,_xyz_in_Å": "the vacant site: 0.00 0.00 0.00; In 29: 0.26 -0.91 -1.58; Zn 67: 1.62 0.69 1.69; In 37: -1.61 -1.93 0.69; In 55: 1.23 2.25 -0.94; O 104: -0.18 1.74 2.16; O 98: -2.54 1.12 -0.54; O 142: 1.77 0.65 -2.14; O 159: 2.61 -0.91 0.90; O 93: -0.15 -2.93 -0.55; In 13: -2.11 1.61 1.38; O 157: 0.17 -2.30 2.06; O 83: -2.27 -0.38 2.10; O 121: 2.74 1.67 0.35; In 0: 1.68 -2.78 0.54; O 136: 2.31 -1.88 -1.54; O 134: -0.31 3.46 -0.40; O 127: -0.70 1.71 -3.06; In 11: 3.45 -0.13 -0.94; O 152: -2.93 -1.94 -0.91; In 54: -0.79 -0.12 3.60; O 163: -0.69 -1.56 -3.28; O 168: 1.41 0.01 3.52; In 43: -2.09 2.90 -1.50", "about_this_form": ["In r²SCAN this form's highest filled level lies over the conduction edge or within 0.3 eV of it, so in a larger cell the band may take its electrons."], "O": "atom 121", "is": "the most changed O within 4 Å", "neighbours_(and_how_many_O_each_metal_has)": "Zn at 2.00 Å (4 O), In at 2.06 Å (4 O), In at 2.18 Å (6 O), In at 2.33 Å (6 O)", "from_the_defect_Å": 3.22, "in_the_perfect_film": "Zn at 2.05 Å (5 O), In at 2.12 Å (6 O), In at 2.20 Å (6 O), In at 2.28 Å (6 O)", "moved_from_there_Å": 0.18, "initial-state_shift_in_r²SCAN_eV": 0.64, "of_which_the_change_from_the_perfect_film_eV": 0.5, "absorption_in_the_perfect_film": {"cross-section_in_Mb_at_every_0.5_eV_from_528_eV": {"r²SCAN, whole hole": "0.00 0.00 0.00 0.00 0.01 0.04 0.09 0.23 0.47 0.75 0.92 0.86 0.84 0.86 0.82 0.72 0.61 0.67 0.77 0.81 0.75 0.68 0.63 0.58 0.51 0.47 0.46 0.46 0.43 0.40 0.35 0.31 0.29 0.28 0.26 0.26 0.27 0.30 0.33 0.34 0.35", "r²SCAN, half a hole": "0.00 0.00 0.00 0.01 0.03 0.07 0.15 0.28 0.47 0.74 0.90 0.89 0.88 0.93 0.97 0.83 0.73 0.76 0.88 1.00 1.00 0.92 0.80 0.70 0.66 0.64 0.61 0.57 0.54 0.50 0.42 0.38 0.36 0.33 0.31 0.31 0.32 0.34 0.36 0.38 0.37", "LAK, whole hole": "0.00 0.00 0.00 0.00 0.01 0.04 0.10 0.25 0.49 0.76 0.91 0.86 0.85 0.87 0.82 0.70 0.59 0.62 0.71 0.75 0.70 0.65 0.60 0.55 0.49 0.46 0.45 0.44 0.42 0.40 0.36 0.31 0.29 0.27 0.26 0.25 0.26 0.29 0.32 0.34 0.34"}, "peaks_in_eV_(and_Mb)": {"r²SCAN, whole hole": "533.0 (0.92), 537.4 (0.81)", "r²SCAN, half a hole": "533.1 (0.91), 534.9 (0.97), 537.7 (1.01)", "LAK, whole hole": "533.0 (0.91), 534.4 (0.87), 537.5 (0.75)"}, "edge_eV": {"r²SCAN, whole hole": 531.54, "r²SCAN, half a hole": 531.38, "LAK, whole hole": 531.5}, "mean_energy_eV": {"r²SCAN, whole hole": 538.12, "r²SCAN, half a hole": 538.28, "LAK, whole hole": 538.08}}, "absorption_with_the_defect": {"cross-section_in_Mb_at_every_0.5_eV_from_528_eV": {"r²SCAN, whole hole": "0.00 0.00 0.00 0.00 0.00 0.02 0.13 0.31 0.51 0.71 0.91 0.95 0.84 0.77 0.69 0.63 0.59 0.59 0.60 0.58 0.58 0.62 0.67 0.66 0.60 0.52 0.48 0.45 0.43 0.45 0.46 0.42 0.39 0.37 0.36 0.36 0.35 0.35 0.39 0.42 0.40", "r²SCAN, half a hole": "0.00 0.00 0.00 0.00 0.02 0.08 0.22 0.40 0.59 0.81 0.97 0.96 0.93 0.87 0.81 0.77 0.73 0.69 0.65 0.66 0.73 0.82 0.84 0.78 0.70 0.64 0.59 0.53 0.53 0.56 0.53 0.49 0.47 0.44 0.44 0.41 0.40 0.43 0.46 0.47 0.43", "LAK, whole hole": "0.00 0.00 0.00 0.00 0.00 0.04 0.15 0.33 0.51 0.73 0.93 0.92 0.80 0.73 0.66 0.61 0.58 0.57 0.56 0.54 0.55 0.59 0.64 0.63 0.57 0.50 0.47 0.44 0.42 0.44 0.45 0.42 0.39 0.38 0.36 0.35 0.33 0.34 0.39 0.40 0.39"}, "peaks_in_eV_(and_Mb)": {"r²SCAN, whole hole": "533.3 (0.97), 539.1 (0.68)", "r²SCAN, half a hole": "533.2 (0.98), 538.9 (0.84), 542.5 (0.56), 547.3 (0.47)", "LAK, whole hole": "533.2 (0.96), 539.1 (0.64), 542.8 (0.45)"}, "edge_eV": {"r²SCAN, whole hole": 531.34, "r²SCAN, half a hole": 531.1, "LAK, whole hole": 531.28}, "mean_energy_eV": {"r²SCAN, whole hole": 538.53, "r²SCAN, half a hole": 538.56, "LAK, whole hole": 538.49}}, "change_from_the_perfect_film_eV": {"edge": {"r²SCAN, whole hole": -0.2, "r²SCAN, half a hole": -0.28, "LAK, whole hole": -0.23}, "mean energy": {"r²SCAN, whole hole": 0.41, "r²SCAN, half a hole": 0.28, "LAK, whole hole": 0.42}}, "run_times": ["r²SCAN ground state, with core levels and field gradients, in VASP, 2 runs (173 to 174 atoms): 669 to 740 s each on 16 vCPUs (AMD EPYC).", "r²SCAN single point with a core hole, and its absorption at that density, in VASP, 2 runs (173 to 174 atoms): 1,822 to 2,052 s each on 16 vCPUs (Intel Xeon).", "r²SCAN single point with half a core hole, and its absorption at that density, in VASP, 2 runs (173 to 174 atoms): 2,106 to 2,185 s each on 16 vCPUs (AMD EPYC).", "LAK single point with a core hole, and its absorption at that density, in VASP, 2 runs (173 to 174 atoms): 2,007 to 3,944 s each on 16 vCPUs (AMD EPYC, Intel Xeon).", "LAK ground state, with core levels and field gradients, in VASP, 2 runs (173 to 174 atoms): 925 to 945 s each on 16 vCPUs (AMD EPYC, Intel Xeon)."]}